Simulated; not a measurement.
{"formula": "Tl2BaPaF8", "space_group": "I-4m2", "property": "band gap", "method": {"name": "HSE06, without phonons or spin–orbit coupling", "program": "dft", "known_error": "We have no test on such magnets, and in our tests on four magnetic dioxides of actinides HSE06 missed the measured gap by 0.3 eV on average."}, "notes": ["Spin–orbit coupling, which is left out, may narrow this gap.", "In our tests on 202 insulators with thallium, it took 0.15 eV off the gap in the median, and up to 1.0.", "HSE06's band edges were sought on its k-mesh, at points where the ground state's bands lie at or near their edges, and where its own levels pointed to a narrower gap. So a place that symmetry doesn't fix is usually taken from those bands, and is only rough.", "HSE06 with spin–orbit coupling isn't set up here for magnets.", "Coordinates of k are in the reciprocal axes of the conventional cell.", "The remaining notes are on the crystal's structure and ground state.", "Few compounds of Pa have been made, so a missing competing phase is likelier than usual.", "A partly filled 5f shell has several states in r²SCAN, and a calculation can end in one that is up to 0.1 eV per atom above the lowest, with another gap and another ranking of the magnetic orders.", "r²SCAN puts the filled 5f levels of protactinium too high and the empty ones too low, so the real gap may be much wider than r²SCAN's, as it was by 1.5 to 2 eV in our tests of three dioxides.", "r²SCAN can choose the wrong magnetic order, or give one to a crystal that really has none."], "caution": "The crystal's structure or ground state is in some doubt; see the notes after the results.", "structure": {"cell": {"a": 6.231, "c": 11.817}, "sites": [["Tl", "2a", 0, 0, 0], ["Tl", "2c", 0, 0.5, 0.25], ["Ba", "2b", 0, 0, 0.5], ["Pa", "2d", 0, 0.5, 0.75], ["F", "16j", 0.2077, 0.2774, 0.6362]], "relaxed_in": "r²SCAN", "starting_structure": "a calculated one from the Alexandria database"}, "values": {"band_gap_eV": 2.83, "gap_type": "direct", "valence_top_at": "near k = (0.5, 0, 0)", "conduction_bottom_at": "near k = (0.5, 0, 0)", "least_direct_gap_eV": 2.83, "band_gap_with_spin_orbit_eV": null, "sizes_of_the_largest_moments_within_atomic_spheres_μB": {"Pa": 0.84}}, "ground_state": {"method": "r²SCAN", "program": "dft", "energy_above_hull_meV_per_atom": 42, "band_gap_eV": 0.86, "band_gap_with_spin_orbit_eV": 0.0, "magnetic_order": "ferromagnetic", "kind_of_order_is_decided_in_this_method": false}, "notes_on_the_results": {"notes": ["Both edges belong to the majority spin.", "The valence bands are as high at Γ, to within 0.01 eV.", "The remaining notes are on the crystal's structure and ground state.", "The ground state's moments on protactinium are the spins alone, without the orbital moments that spin–orbit coupling brings. The real moments on protactinium, and their order, may be quite different, or they may vanish.", "The magnetic order is undecided, since the lowest states are too close to rank with confidence."]}, "run_times": {"this_property": ["HSE06 single point with band energies, 2 runs (12 atoms, 32 k-points, bands at 3 k-points, spin-polarised): 1.9 to 2.5 min each on 16 vCPUs (Intel Xeon).", "PBEsol+U single point, 2 runs (12 atoms, 16 k-points, spin-polarised): 12 to 14 s each on 4 vCPUs (Intel Xeon).", "PBEsol+U search for the lowest filling of the orbitals (12 atoms, 16 k-points, spin-polarised, light settings): 1.9 min on 4 vCPUs (Intel Xeon).", "Together these used 80 vCPU-minutes."]}}